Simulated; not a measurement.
{"formula": "Cs2KCuF6", "space_group": "Fm-3m", "property": "effective masses", "method": {"name": "r²SCAN without spin–orbit coupling or phonons, as the bare bands' conductivity masses, averaged over each edge's carriers at 300 K", "program": "The DFT code and BoltzTraP2 26.3.1", "known_error": "We have no test on magnets or on bands as narrow as its electrons' and holes', whose masses depend strongly on the functional, and whose real carriers often hop as small polarons."}, "notes": ["The distance to the next band is the least at one k-point, among the states within 0.1 eV of the edge.", "The masses are averaged over magnetic domains.", "The moments are held in their order, which a real crystal may have lost at 300 K. Another order, even of nearly the same energy, can halve or double a heavy mass.", "Values are capped at 50 mₑ. A heavier mass is only rough, and the interpolation's noise can make it far too light.", "The remaining notes are on the crystal's structure and ground state.", "r²SCAN can choose the wrong magnetic order, or give one to a crystal that really has none."], "caution": "Some of these results are doubtful; see the notes after them.", "values": {"electron_mass_mₑ": "over 50", "electron_density_of_states_mass_mₑ": 30, "effective_density_of_conduction_states_at_300_K_per_cm3": 4.1e+21, "distance_to_the_next_conduction_band_of_its_spin_eV": 0.0, "hole_mass_mₑ": "over 50", "hole_density_of_states_mass_mₑ": 38, "effective_density_of_valence_states_at_300_K_per_cm3": 5.8e+21, "distance_to_the_next_valence_band_of_its_spin_eV": 0.0}, "structure": {"cell": {"a": 8.947}, "sites": [["Cs", "8c", 0.25, 0.25, 0.25], ["K", "4a", 0, 0, 0], ["Cu", "4b", 0.5, 0.5, 0.5], ["F", "24e", 0.2874, 0, 0]], "relaxed_in": "r²SCAN", "starting_structure": "a calculated one from the Materials Project"}, "ground_state": {"method": "r²SCAN", "program": "dft", "energy_above_hull_meV_per_atom": 0, "magnetic_order": "antiferromagnetic"}, "notes_on_the_results": {"notes": ["Electrons: 100 mₑ in all directions. Their density-of-states mass, with all bands and valleys, is 29.7 mₑ. At the edge's own wavevector, the next band of its spin lies 0.05 eV higher. Among the states within 0.1 eV of the edge, that vertical distance falls to zero.", "Holes: 130 mₑ in all directions. Their density-of-states mass, with all bands and valleys, is 37.5 mₑ. At the edge's own wavevector, the next band of its spin lies 0.05 eV lower. Among the states within 0.1 eV of the edge, that vertical distance falls to zero.", "The gap of these bands, 2.31 eV, is well under HSE06's, 4.32, but HSE06 can overstate the gaps of such compounds, so either may be the nearer.", "The magnetic cell is twice as large as the crystal's primitive cell. That folds the bands, so the next band can be the same one, brought from another wavevector.", "The remaining notes are on the crystal's structure and ground state.", "Without a U, the gap in r²SCAN of a compound with moments on an open d shell can be several times too narrow."]}, "run_times": {"this_property": ["r²SCAN single point with band energies, 4 runs (20 atoms, 108 k-points, spin-polarised): from 12 s (bands at 32 k-points) to 63 s (bands at 320 k-points) on 16 vCPUs (AMD EPYC), summing to 2.5 min.", "BoltzTraP2, band interpolation and Boltzmann transport (20 atoms, 12 bands, 28 irreducible k-points): 5 s on 4 vCPUs (AMD EPYC).", "Together these used 40 vCPU-minutes."]}}